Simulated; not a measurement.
{"material": "RhP3", "space_group": "Im-3 (204)", "method": "Plane-wave PAW DFT in our DFT code, on a perfect, fully ordered crystal, which may really be disordered, or stable only at another pressure or temperature. The main method, r²SCAN, relaxed it at 0 K within its space group, and searched its primitive cell for a lower electronic or magnetic state. Its Fermi surface is in r²SCAN, PBEsol, LAK (the meta-GGA of Lebeda, Aschebrock and Kümmel), HSE06 and r²SCAN with spin–orbit coupling, all from that structure and any moments, with no further search. Spin–orbit coupling is left out unless it's named. The interpolated bands were cut into sheets at a row of energies, for a thermal mean at 295 K, and Chambers's formula was summed over the electrons' semiclassical orbits on them, without magnetic breakdown. Except in any section on phonons, the scattering isn't calculated. Every state is assumed to have either the same mean free path λ or the same relaxation time, whose size then cancels from the weak-field Hall coefficient. In r²SCAN and PBEsol the sheets are the program's coarser ones, since the run with the usual ones failed. The Hall tensors for assumed scattering in r²SCAN, PBEsol, LAK, HSE06 and r²SCAN with spin–orbit coupling, at 295 K, and any bands' parts of them, come instead from further runs, in which our own code summed the weak-field limit of Chambers's formula over the sheets' triangles, with no orbits. Those sheets were cut at the usual accuracy.", "definitions": "The Hall tensor R is that of E = (R B) × J, and is negative for electrons. Its mean is a third of its trace. The Hall density is 1/|eR|, from that mean, and counts the carriers only for a single round pocket. ρλ is the resistivity times an equal path, and its mean is that of the mean conductivity. The Hall mobility is the size of the mean R over the mean resistivity, so in an anisotropic metal it mixes directions. It's left out where the anisotropy is extreme, or puts it above the mobility for every choice of axes. The ballistic conductance is per area of the named plane. x lies along a, y in the plane of a and b, and z at right angles to both.", "tests": "Our tests, as shares of a Hall tensor's largest component (or of 0.5e-10 m³/C, if that is more), for assumed scattering: in the main method, finer meshes and sheets moved about 4,000 metals' tensors at 0 K by a median 0.3%, about one in 100 by over 10%, and the worst by 56%. Our own sum over the triangles stands in for the orbits where the usual sheets failed, where ρλ differs over tenfold between directions, or where the tensors at 0 and 295 K lie very far apart. In PBEsol, VASP with BoltzTraP2 repeated 131 cells of up to 8 atoms within a median 2.5% for equal paths and 5% for equal times, though a tenth were over about 20% off, and the worst 73%. The finer settings moved the mean transverse magnetoresistance at 100 T nm by a median 0.3% of itself and up to 20%, where it's over 0.001%. HSE06's k-mesh is twice as coarse as the others', and neither it nor the phonons' meshes were tested.", "lab_check": "Our Hall coefficients missed their lab check, which was fixed beforehand for equal paths. In 15 nonmagnetic compounds at room temperature, two of them silicides and none an aluminide, the main method's differed from the measured ones by a median 59%, with one sign wrong, and 5 of 14 elements' signs were wrong too. For equal times the compounds' differed by 57%, with no sign wrong. With the phonons' own scattering they differed by 39%, with no sign wrong, in the 14 that gave a value. Most of the measurements are of films or were read off figures, and three doubtful ones were left out. Other studies of three of our worst misses, which we looked for only afterwards, differ from those used by up to tenfold and lie nearer to ours, so these figures may overstate our errors up to twofold.", "series": ["The P–Rh system: Hall coefficients", "Crystals in Im-3 with 12 P and 4 X in the primitive cell: Hall coefficients"], "doubts": ["Some of these results are doubtful; see the notes after them."], "with_the_phonons'_scattering": "Its phonons weren't calculated, so its stability is unchecked too.", "Hall_coefficient_at_295_K_for_assumed_scattering_1e-10_m3_C": {"r²SCAN": {"equal_mean_free_paths": -69.6, "equal_relaxation_times": 382.0}, "PBEsol": {"equal_mean_free_paths": -54.2, "equal_relaxation_times": 199.0}, "LAK": {"equal_mean_free_paths": -43.7, "equal_relaxation_times": 813.0}, "HSE06": {"equal_mean_free_paths": 330.0, "equal_relaxation_times": 2390.0}, "r²SCAN with spin–orbit coupling": {"equal_mean_free_paths": -72.0, "equal_relaxation_times": 390.0}}, "its_mean_for_equal_paths": {"sign": "The methods disagree on its sign.", "range_across_methods_1e-10_m3_C": 402.0, "as_percent_of_their_mean_size": 350.0, "equal_times_give_the_opposite_sign_in": ["r²SCAN", "PBEsol", "LAK", "r²SCAN with spin–orbit coupling"]}, "from_that_mean": {"HSE06": {"sign": "as of holes", "Hall_density_1e22_per_cm3": 0.0189, "Hall_density_per_atom": 0.00306, "Hall_mobility_for_each_nm_of_path_cm2_V_s": 3.17}}, "by_band_in_r²SCAN_for_equal_paths": {"about": "The bands near the Fermi level, upwards in energy, but for those with next to no part. Two that a screw axis sticks together on a face of the zone count as one.", "bands": [{"percent_of_the_conductivity": 44.7, "part_of_the_mean_Hall_coefficient_1e-10_m3_C": 126.0}, {"percent_of_the_conductivity": 55.3, "part_of_the_mean_Hall_coefficient_1e-10_m3_C": -195.0}, {"percent_of_the_conductivity": 0.0, "part_of_the_mean_Hall_coefficient_1e-10_m3_C": -0.375}, {"percent_of_the_conductivity": 0.0, "part_of_the_mean_Hall_coefficient_1e-10_m3_C": -0.04}]}, "magnetoresistance": {"about": "The rise of the resistivity in a field, in % and to no finer than 0.001, for equal paths. It depends only on the field times the path. A mean is over fields and currents along x, y and z. These values have no lab check.", "transverse_mean": {"r²SCAN": {"100 T nm": 2.5, "1000 T nm": 140.0}, "PBEsol": {"100 T nm": 2.7, "1000 T nm": 110.0}, "LAK": {"100 T nm": 2.9, "1000 T nm": 170.0}, "HSE06": {"100 T nm": 3.9, "1000 T nm": 240.0}, "r²SCAN with spin–orbit coupling": {"100 T nm": 2.5, "1000 T nm": 140.0}}, "longitudinal_mean": {"r²SCAN": {"100 T nm": 0.36, "1000 T nm": 4.1}, "PBEsol": {"100 T nm": 1.0, "1000 T nm": 9.8}, "LAK": {"100 T nm": 0.28, "1000 T nm": 3.9}, "HSE06": {"100 T nm": 0.24, "1000 T nm": 3.1}, "r²SCAN with spin–orbit coupling": {"100 T nm": 0.37, "1000 T nm": 4.9}}}, "Fermi_surface": {"r²SCAN": {"rho_lambda_1e-16_ohm_m2": 264.0, "mean_speed_1e5_m_s": 3.97, "ballistic_conductance_1e15_S_m2": {"(001)": 0.0285, "(110)": 0.0281, "(111)": 0.0284}}, "PBEsol": {"rho_lambda_1e-16_ohm_m2": 173.0, "mean_speed_1e5_m_s": 3.75, "ballistic_conductance_1e15_S_m2": {"(001)": 0.0436, "(110)": 0.043, "(111)": 0.0435}}, "LAK": {"rho_lambda_1e-16_ohm_m2": 460.0, "mean_speed_1e5_m_s": 3.99, "ballistic_conductance_1e15_S_m2": {"(001)": 0.0164, "(110)": 0.0162, "(111)": 0.0163}}, "HSE06": {"rho_lambda_1e-16_ohm_m2": 1040.0, "mean_speed_1e5_m_s": 4.01, "ballistic_conductance_1e15_S_m2": {"(001)": 0.00719, "(110)": 0.00718, "(111)": 0.00724}}, "r²SCAN with spin–orbit coupling": {"rho_lambda_1e-16_ohm_m2": 271.0, "mean_speed_1e5_m_s": 3.94, "ballistic_conductance_1e15_S_m2": {"(001)": 0.0279, "(110)": 0.0275, "(111)": 0.0278}}}, "at_0_K": {"Hall_coefficient_1e-10_m3_C": {"r²SCAN": {"equal_mean_free_paths": -208.0, "equal_relaxation_times": 390.0}, "PBEsol": {"equal_mean_free_paths": -115.0, "equal_relaxation_times": 184.0}, "LAK": {"equal_mean_free_paths": -462.0, "equal_relaxation_times": 956.0}, "HSE06": {"equal_mean_free_paths": -1910.0, "equal_relaxation_times": 4300.0}, "r²SCAN with spin–orbit coupling": {"equal_mean_free_paths": -214.0, "equal_relaxation_times": 400.0}}, "largest_change_of_a_component_with_finer_meshes_and_sheets_in_r²SCAN": {"equal_mean_free_paths": {"1e-10_m3_C": 0.36, "percent_of_the_largest_component": 0.2}, "equal_relaxation_times": {"1e-10_m3_C": 0.086, "percent_of_the_largest_component": 0.0}}}, "copper_calculated_likewise": {"Hall_coefficient_at_295_K_1e-10_m3_C": {"with_the_phonons'_scattering": {"r²SCAN": -0.399, "PBEsol": -0.389, "RPBE": -0.477}, "equal_mean_free_paths": {"r²SCAN": -0.357, "PBEsol": -0.358, "LAK": -0.35, "HSE06": -0.375}, "equal_relaxation_times": {"r²SCAN": -0.452, "PBEsol": -0.453, "LAK": -0.444, "HSE06": -0.472}}, "transverse_magnetoresistance_at_100_T_nm_percent": {"r²SCAN": 0.027, "PBEsol": 0.027, "LAK": 0.027, "HSE06": 0.028}}, "structure_in_r²SCAN": {"conventional_cell": {"lengths_A": [8.0266, 8.0266, 8.0266], "angles_deg": [90.0, 90.0, 90.0]}, "primitive_vectors_A": [[-4.0133, 4.0133, 4.0133], [4.0133, -4.0133, 4.0133], [4.0133, 4.0133, -4.0133]], "fractional_sites": [["Rh", 0.5, 0.5, 0.5], ["Rh", 0.0, 0.0, 0.5], ["Rh", 0.0, 0.5, 0.0], ["Rh", 0.5, 0.0, 0.0], ["P", 0.4947, 0.3552, 0.1395], ["P", 0.2156, 0.3552, 0.8605], ["P", 0.7844, 0.6448, 0.1395], ["P", 0.5053, 0.6448, 0.8605], ["P", 0.1395, 0.4947, 0.3552], ["P", 0.8605, 0.2156, 0.3552], ["P", 0.1395, 0.7844, 0.6448], ["P", 0.8605, 0.5053, 0.6448], ["P", 0.3552, 0.1395, 0.4947], ["P", 0.3552, 0.8605, 0.2156], ["P", 0.6448, 0.1395, 0.7844], ["P", 0.6448, 0.8605, 0.5053]]}, "notes_on_the_results": {"doubts": ["In r²SCAN, PBEsol, LAK, HSE06 and r²SCAN with spin–orbit coupling its Fermi surface is small, so a slight shift of its bands or slight doping could change these values greatly.", "The mean Hall coefficient's sign depends on the scattering: r²SCAN's for equal paths is the opposite of that for equal times, and so may be wrong.", "In r²SCAN its bands' parts of the mean Hall coefficient for equal paths nearly cancel, so unequal scattering could change even its sign.", "In LAK the Hall tensor's terms change sharply with energy, which our row of energies may not resolve, so at 295 K it may be 10% off or more."]}, "run_times": ["r²SCAN relaxation of the crystal, with a search for lower electronic states, in our DFT code (16 atoms): 102 s on 32 vCPUs (Intel Xeon).", "r²SCAN Fermi sheets at 295 K, with their orbits in a magnetic field, in our DFT code, in which at least one calculation stopped for want of memory: 146 s on 16 vCPUs (Intel Xeon).", "r²SCAN Fermi sheets at 295 K, with their orbits in a magnetic field, in our DFT code (16 atoms): 54 s on 16 vCPUs (AMD EPYC 9755).", "r²SCAN Fermi sheets at 0 K, with their orbits in a magnetic field, in our DFT code, 2 runs (16 atoms): 22 to 63 s each on 16 vCPUs (AMD EPYC 9755, Intel Xeon).", "PBEsol Fermi sheets at 295 K, with their orbits in a magnetic field, in our DFT code, in which at least one calculation stopped for want of memory: 69 s on 16 vCPUs (AMD EPYC).", "PBEsol Fermi sheets at 295 K, with their orbits in a magnetic field, in our DFT code (16 atoms): 69 s on 16 vCPUs (AMD EPYC 9755).", "PBEsol Fermi sheets at 0 K, with their orbits in a magnetic field, in our DFT code (16 atoms): 27 s on 16 vCPUs (AMD EPYC 9755).", "LAK Fermi sheets at 295 K, with their orbits in a magnetic field, in our DFT code (16 atoms): 441 s on 16 vCPUs (AMD EPYC 9755).", "LAK Fermi sheets at 0 K, with their orbits in a magnetic field, in our DFT code (16 atoms): 40 s on 16 vCPUs (AMD EPYC 9755).", "HSE06 Fermi sheets at 295 K, with their orbits in a magnetic field, in our DFT code (16 atoms): 102 s on 16 vCPUs (Intel Xeon).", "HSE06 Fermi sheets at 0 K, with their orbits in a magnetic field, in our DFT code (16 atoms): 118 s on 16 vCPUs (AMD EPYC 9755).", "r²SCAN with spin–orbit coupling Fermi sheets at 295 K, with their orbits in a magnetic field, in our DFT code (16 atoms): 508 s on 16 vCPUs (Intel Xeon).", "r²SCAN with spin–orbit coupling Fermi sheets at 0 K, with their orbits in a magnetic field, in our DFT code (16 atoms): 42 s on 16 vCPUs (AMD EPYC).", "r²SCAN Fermi sheets at 295 K, for the sum over their triangles, in our DFT code (16 atoms): 256 s on 16 vCPUs (Intel Xeon).", "PBEsol Fermi sheets at 295 K, for the sum over their triangles, in our DFT code (16 atoms): 202 s on 16 vCPUs (AMD EPYC).", "LAK Fermi sheets at 295 K, for the sum over their triangles, in our DFT code (16 atoms): 84 s on 16 vCPUs (Intel Xeon).", "HSE06 Fermi sheets at 295 K, for the sum over their triangles, in our DFT code (16 atoms): 147 s on 16 vCPUs (AMD EPYC).", "r²SCAN with spin–orbit coupling Fermi sheets at 295 K, for the sum over their triangles, in our DFT code (16 atoms): 252 s on 16 vCPUs (Intel Xeon)."]}